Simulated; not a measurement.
{"formula": "HfAuAl2", "space_group": "P4/mmm", "property": "Bader charges", "method": {"name": "r²SCAN, with Bader's analysis of the density", "program": "our DFT code", "known_error": "In our tests on over 100 crystals, our DFT code's and VASP's mean charges of an element differed by 0.01 e in the median, and by about 0.3 e at most, in perchlorates, where our DFT code's match a calculation with all the electrons."}, "notes": ["A Bader charge is not an oxidation state: in a salt it's usually smaller, and in an alloy it also counts how the atoms share the space.", "Our own script averages the atoms' charges, and gives any maximum of the density on a bond between two like atoms of a non-metal or metalloid to those atoms.", "Electrons between the atoms, as in an electride, count as an atom's unless the density has a maximum there.", "The values leave out spin–orbit coupling."], "structure": {"cell": {"a": 4.145, "c": 3.968}, "sites": [["Hf", "1a", 0, 0, 0], ["Au", "1c", 0.5, 0.5, 0], ["Al", "2e", 0, 0.5, 0.5]], "relaxed_in": "r²SCAN", "starting_structure": "a calculated one from the Alexandria database"}, "values": {"mean_charges_e": {"Hf": 1.21, "Au": -2.13, "Al": 0.46}, "mean_basin_volumes_Å3": {"Hf": 15.0, "Au": 26.4, "Al": 13.4}}, "ground_state": {"method": "r²SCAN", "program": "our DFT code", "energy_above_hull_meV_per_atom": 48, "magnetic_order": "none"}, "run_times": {"this_property": ["Our DFT code, r²SCAN single point with Bader charges (4 atoms, 3,168 k-points): 22 s on 4 vCPUs (AMD EPYC)."]}}